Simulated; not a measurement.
{"formula": "K2TlYF6", "space_group": "R3", "property": "band gap", "method": {"name": "HSE06, without phonons or spin–orbit coupling, but for the values that name the coupling", "program": "dft", "known_error": "In our tests on ten halides of Tl or Pb, HSE06 without spin–orbit coupling missed the measured gap by 0.3 eV on average, either way."}, "notes": ["The change that spin–orbit coupling makes to the gap is from HSE06 made self-consistent with it.", "In our tests on five halides of Tl or Pb, HSE06's gap with the coupling was 0.4 to 1.0 eV narrower than the measured one.", "Coordinates of k are in the reciprocal axes of the conventional cell."], "values": {"band_gap_eV": 6.28, "gap_type": "indirect, but nearly direct", "valence_top_at": "zone-boundary point k = (0.5, 0, 0.5)", "conduction_bottom_at": "zone-boundary point k = (0, 0, 1.5)", "least_direct_gap_eV": 6.29, "least_direct_gap_at": "zone-boundary point k = (0, 0, 1.5)", "band_gap_with_spin_orbit_eV": 6.02, "least_direct_gap_with_spin_orbit_eV": 6.03}, "structure": {"cell": {"a": 6.495, "c": 16.553}, "sites": [["K", "3a", 0, 0, 0], ["K", "3a", 0, 0, 0.4904], ["Tl", "3a", 0, 0, 0.2201], ["Y", "3a", 0, 0, 0.707], ["F", "9b", 0.0237, 0.3968, 0.4375], ["F", "9b", 0.0794, 0.6764, 0.2888]], "relaxed_in": "r²SCAN", "starting_structure": "a calculated one from the Alexandria database"}, "ground_state": {"method": "r²SCAN", "program": "dft", "energy_above_hull_meV_per_atom": 62, "band_gap_eV": 5.49, "band_gap_with_spin_orbit_eV": 5.2, "magnetic_order": "none"}, "run_times": {"this_property": ["HSE06 single point with band energies, 2 runs (10 atoms): 18 s (25 k-points, bands at 3 k-points) and 19 s (3×3×3 k-mesh, bands at 4 k-points) on 16 vCPUs (Intel Xeon).", "HSE06+SOC single point with band energies (10 atoms, 25 k-points, bands at 3 k-points): 2.6 min on 16 vCPUs (Intel Xeon).", "Together these used 52 vCPU-minutes."]}}